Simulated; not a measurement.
{"formula": "Ca2Rh3Si", "space_group": "R-3m", "property": "plasma frequency and Fermi velocity", "method": {"name": "r²SCAN", "program": "The DFT code and BoltzTraP2 26.3.1", "known_error": "In our tests on 28 metals, its plasma frequencies missed the measured ones by 13% in the median and were mostly too high, most of all in the magnets Fe and FeSn, at 1.7 and 2.6 times the measured."}, "notes": ["BoltzTraP2 interpolated the bands from 231 irreducible k-points. The sums over the Fermi surface are at 300 K, without spin–orbit coupling. The plasma frequency is Drude's, unscreened. All electrons are taken to have one mean free path λ, which isn't calculated. Correlations that make electrons heavier are left out."], "structure": {"cell": {"a": 5.528, "c": 11.614}, "sites": [["Ca", "6c", 0, 0, 0.3722], ["Rh", "9d", 0.5, 0, 0.5], ["Si", "3a", 0, 0, 0]], "relaxed_in": "r²SCAN", "starting_structure": "a calculated one from the Open Quantum Materials Database"}, "values": {"plasma_frequency_eV": 4.33, "rms_fermi_velocity_1e5_m_per_s": 5.42, "resistivity_times_mean_free_path_1e-16_ohm_m2": 15.0, "lowest_plasma_frequency_eV": 3.82, "highest_plasma_frequency_eV": 5.22, "resistivity_times_mean_free_path_along_best_axis_1e-16_ohm_m2": 10.9, "resistivity_times_mean_free_path_along_worst_axis_1e-16_ohm_m2": 18.4}, "ground_state": {"method": "r²SCAN", "program": "dft", "energy_above_hull_meV_per_atom": 0, "magnetic_order": "none"}, "notes_on_the_results": {"notes": ["The plasma frequency is 3.82 eV in the ab plane and 5.22 along c, with a root mean square of 4.33. On their own k-mesh, these sums have 0.42 states per eV and atom at the Fermi level.", "The resistivity times λ is 18.4 × 10⁻¹⁶ Ω m² in the ab plane and 10.9 along c, with a harmonic mean of 15.0."]}, "run_times": {"this_property": ["r²SCAN single point with band energies, 3 runs (6 atoms, 484 k-points): from 12 s (bands at 85 k-points) to 27 s (bands at 320 k-points) on 4 vCPUs (AMD EPYC), summing to 57 s.", "BoltzTraP2, band interpolation and Boltzmann transport, 2 runs (6 atoms, 3 bands): 7 s (231 irreducible k-points) and 8 s (85 irreducible k-points) on 4 vCPUs (AMD EPYC).", "Together these used 4.8 vCPU-minutes."]}}